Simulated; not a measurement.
{"formula": "Au2SeS", "space_group": "Cm", "property": "Bader charges", "method": {"name": "r²SCAN+rVV10, with Bader's analysis of the density", "program": "our DFT code", "known_error": "In our tests on over 100 crystals, our DFT code's and VASP's mean charges of an element differed by 0.01 e in the median, and by about 0.3 e at most, in perchlorates, where our DFT code's match a calculation with all the electrons."}, "notes": ["Sites are numbered by element in the order of the structure's list, and are given only where an element's atoms differ by 0.05 e or more.", "A Bader charge is not an oxidation state: in a salt it's usually smaller, and in an alloy it also counts how the atoms share the space.", "Our own script averages the atoms' charges, and gives any maximum of the density on a bond between two like atoms of a non-metal or metalloid to those atoms.", "The values leave out spin–orbit coupling."], "caution": "The crystal's structure or ground state is in some doubt; see the notes after the results.", "values": {"mean_charges_e": {"Au": 0.2, "Se": -0.07, "S": -0.32}, "charges_of_unlike_sites_e": {"Au1": 0.11, "Au2": 0.29}, "mean_basin_volumes_Å3": {"Au": 23.1, "Se": 22.9, "S": 20.9}}, "structure": {"cell": {"a": 8.284, "b": 3.59, "c": 6.262, "beta": 104.91}, "sites": [["Au", "2a", 0, 0, 0], ["Au", "2a", 0.4996, 0, 0.4857], ["Se", "2a", 0.1581, 0, 0.7236], ["S", "2a", 0.8529, 0, 0.2667]], "relaxed_in": "r²SCAN+rVV10", "starting_structure": "a calculated one from the Open Quantum Materials Database"}, "ground_state": {"method": "r²SCAN+rVV10", "program": "our DFT code", "energy_above_hull_meV_per_atom": 4, "magnetic_order": "none"}, "notes_on_the_results": {"notes": ["The remaining notes are on the crystal's structure and ground state.", "In r²SCAN+rVV10, a gap as narrow as this crystal's is often half the real one, or less."]}, "run_times": {"this_property": ["Our DFT code, r²SCAN+rVV10 single point with Bader charges (4 atoms, 450 k-points): 21 s on 4 vCPUs (AMD EPYC)."]}}